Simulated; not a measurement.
{"formula": "Pd15Bi4Sb", "space_group": "P4/mmm", "property": "electric field gradients and quadrupole couplings", "method": {"name": "r²SCAN", "program": "dft", "known_error": "In our tests on 74 crystals, 83 quadrupole couplings of various elements lay typically 10% from the measured ones, and within 25% four times in five, though small ones can be far off."}, "notes": ["Spin–orbit coupling is left out, which can move the gradients at and beside Bi and Sb. In our tests it moved some heavy elements' by next to nothing, and Bi's in Bi₂Se₃ by over half."], "caution": "Some of these results are doubtful; see the notes after them.", "structure": {"cell": {"a": 4.086, "c": 20.455}, "sites": [["Pd", "1a", 0, 0, 0], ["Pd", "2e", 0, 0.5, 0.5], ["Pd", "2g", 0, 0, 0.1964], ["Pd", "2g", 0, 0, 0.399], ["Pd", "4i", 0, 0.5, 0.0947], ["Pd", "4i", 0, 0.5, 0.2983], ["Bi", "2h", 0.5, 0.5, 0.1974], ["Bi", "2h", 0.5, 0.5, 0.3992], ["Sb", "1c", 0.5, 0.5, 0]], "relaxed_in": "r²SCAN", "starting_structure": "a calculated one from the Alexandria database"}, "values": {"sites": null}, "ground_state": {"method": "r²SCAN", "program": "dft", "energy_above_hull_meV_per_atom": 40, "magnetic_order": "none"}, "notes_on_the_results": {"notes": ["The gradients are for atoms at rest. Vzz is the tensor's principal value of largest size, in 10²¹ V/m², and η its asymmetry. C_Q is the size of eQVzz/h, for ²⁰⁹Bi, which has spin 9/2 and Q = −422 mb (arXiv:2503.19488). A site's number counts its element's sites in the structure's order. None is given as a value, since a gradient at Bi didn't settle.", "The gradient at Bi1 didn't settle, since its Vzz of about +1.72 changes by 0.87 on a coarser mesh of k-points.", "The gradient at Bi2 didn't settle, since its Vzz of about −0.16 changes by 0.75 on a coarser mesh of k-points.", "Vzz at other sites: Pd1 −7.19, Pd2 −7.74, Pd3 −8.07, Pd4 −7.95, Pd5 −8.15, Pd6 −7.70, Sb −1.26.", "At another element's site that isn't called unsure, a coarser mesh of k-points may change the gradient by up to a quarter, or by 0.04 × 10²¹ V/m² where it is small."]}, "run_times": {"this_property": ["r²SCAN single point with electric field gradients, 2 runs (20 atoms, 800 eV cutoff): 89 s (288 k-points) and 1.7 min (576 k-points) on 16 vCPUs (Intel Xeon)."]}}